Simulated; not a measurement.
{"formula": "BaPtSn3", "space_group": "I4mm", "property": "relaxed structure and formation energy", "method": {"name": "r²SCAN", "program": "our DFT code", "known_error": "On alloys and other crystals with few anions or none in our tests, it missed measured formation enthalpies by 0.05 eV per atom and volumes by 1.5% on average."}, "notes": ["A learned potential took the relaxation's first steps, and DFT finished it. No distortion of lower symmetry was looked for, except any that an order of spins or orbitals brings, so the crystal may be unstable against one.", "The values with spin–orbit coupling rest on a further run, with no atom moved. All the others leave it out. In our tests on six compounds, our DFT code and VASP differed by 0.01 eV per atom on average in the coupling's effect on the formation energy.", "The hull is built from a list of measured and predicted phases of these elements, in the same method. Most of those were relaxed by a learned potential and then loosely by DFT, which in a few left the potential's cell as it was.", "In our tests the cohesive energies of 22 transition metals missed by 0.4 eV per atom on average, and a compound carries its elements' errors in proportion.", "The states at the Fermi level are averaged over about 0.1 eV.", "A label such as Sn1 counts that element's sites, in the structure's order.", "The formation energy is relative to bcc Ba, fcc Pt and grey Sn.", "Our list of phases has no other structure of this formula, so none was compared.", "r²SCAN puts grey tin, the reference for Sn, about 0.1 eV per atom too far below white tin, the metal (against the real difference in Mehl et al., arXiv:2010.07168). So a metal's formation energy can be about 0.1 eV too high for each Sn atom, as our fit to measured intermetallics also finds, with a wide scatter. That changes its energy above the hull only where elemental Sn is a competing phase."], "structure": {"cell": {"a": 4.929, "c": 11.177}, "sites": [["Ba", "2a", 0, 0, 0], ["Pt", "2a", 0, 0, 0.3472], ["Sn", "2a", 0, 0, 0.584], ["Sn", "4b", 0, 0.5, 0.2484]], "relaxed_in": "r²SCAN", "before_relaxation": {"source": "a calculated one from the Materials Project", "space_group": "I4mm", "cell": {"a": 4.934, "c": 11.217}, "sites": [["Ba", "2a", 0, 0, 0], ["Pt", "2a", 0, 0, 0.3473], ["Sn", "2a", 0, 0, 0.5841], ["Sn", "4b", 0, 0.5, 0.2487]]}}, "values": {"formation_energy_eV_per_atom": -0.734, "energy_above_hull_meV_per_atom": 0, "cohesive_energy_eV_per_atom": 4.23, "band_gap_eV": 0.0, "states_at_fermi_level_per_eV_per_atom": 0.34, "unenhanced_sommerfeld_coefficient_mJ_per_K2_per_mol_of_atoms": 0.8, "density_g_per_cm3": 8.42, "volume_Å3_per_atom": 27.15, "magnetic_order": "none", "formation_energy_with_spin_orbit_eV_per_atom": -0.723, "band_gap_with_spin_orbit_eV": 0.0, "states_at_fermi_level_with_spin_orbit_per_eV_per_atom": 0.32, "dimensions_of_bonding": 3, "is_polar": true, "nearest_neighbours_Å": {"Pt–Sn": 2.65, "Ba–Sn": 3.61}, "neighbours": {"Ba": "12 Sn (4 at 3.61, 4 at 3.71 and 4 at 3.74 Å) and 5 Pt at 3.88 Å", "Pt": "5 Sn (1 at 2.65 and 4 at 2.70 Å) and 5 Ba at 3.88 Å", "Sn1": "1 Pt at 2.65 Å, 4 Sn at 3.07 Å and 4 Ba at 3.61 Å", "Sn2": "2 Pt at 2.70 Å (132° apart), 6 Sn (2 at 3.07 and 4 at 3.49 Å) and 4 Ba (2 at 3.71 and 2 at 3.74 Å)"}, "lowest_mixture_of_other_formulas": [{"formula": "BaPtSn2", "space_group": "Cmcm", "share_of_atoms": 0.48, "formation_energy_eV_per_atom": -0.818, "structure_is_from": "Alexandria"}, {"formula": "BaPt4Sn12", "space_group": "Im-3", "share_of_atoms": 0.34, "formation_energy_eV_per_atom": -0.447, "structure_is_by_analogy": true}, {"formula": "BaSn2", "space_group": "P-3m1", "share_of_atoms": 0.18, "formation_energy_eV_per_atom": -0.696, "structure_is_from": "the Materials Project"}], "energy_above_that_mixture_meV_per_atom": -64}, "notes_on_the_results": {"notes": ["The relaxed crystal is itself among the listed phases, one from the Materials Project, and the Materials Project or the COD lists a sample in its space group.", "No moments survive from a start with parallel spins."]}, "run_times": {"relaxation_and_ground_state": ["Our DFT code, r²SCAN single point, 4 runs (5 atoms): from 5 s (245 k-points, light settings) to 14 s (245 k-points, spin-polarised, light settings) on 4 vCPUs (AMD EPYC), summing to 41 s.", "Our DFT code, r²SCAN relaxation (5 atoms, 288 k-points, 4 steps): 28 s on 4 vCPUs (AMD EPYC).", "Our DFT code, r²SCAN single point with band energies (5 atoms, 400 k-points, bands at 153 k-points): 22 s on 4 vCPUs (AMD EPYC).", "Our DFT code, r²SCAN single point with density of states (5 atoms, 147 k-points, 1,176-point k-mesh for the density of states): 14 s on 4 vCPUs (AMD EPYC).", "Our DFT code, r²SCAN+SOC single point with density of states (5 atoms, 147 k-points, 1,176-point k-mesh for the density of states): 21 s on 16 vCPUs (AMD EPYC).", "Together these used 13 vCPU-minutes."]}}